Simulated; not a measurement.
{"formula": "AgFe2Br6Cl2", "space_group": "P-1", "property": "band gap", "method": {"name": "HSE06, without phonons or spin–orbit coupling", "program": "dft", "known_error": "In our tests on 44 magnetic insulators of 3d metals, HSE06 missed the measured gap, mostly an edge of absorption, by 0.7 eV on average, and was usually too wide."}, "notes": ["Whether the gap is direct is judged in the zone of the magnetic cell, which is twice as large as the crystal's primitive cell and folds its bands.", "HSE06 can hold up moments and open a false gap in a compound that is really a metal, as many with one d electron or a mixed valence are.", "The remaining notes are on the crystal's structure and ground state.", "r²SCAN+U+rVV10 can choose the wrong magnetic order, or give one to a crystal that really has none."], "caution": "The crystal's structure or ground state is in some doubt; see the notes after the results.", "structure": {"cell": {"a": 6.473, "b": 6.572, "c": 9.179, "alpha": 92.19, "beta": 92.48, "gamma": 117.09}, "sites": [["Ag", "1a", 0, 0, 0], ["Fe", "2i", 0.3404, 0.677, 0.7361], ["Br", "2i", 0.0054, 0.3246, 0.1776], ["Br", "2i", 0.3247, 0.9795, 0.1699], ["Br", "2i", 0.3428, 0.3451, 0.8146], ["Cl", "2i", 0.326, 0.6843, 0.5028]], "relaxed_in": "r²SCAN+U+rVV10 (U = 2.5 eV on Fe)", "starting_structure": "a calculated one from the Alexandria database"}, "values": {"band_gap_eV": 1.06, "gap_type": "indirect", "least_direct_gap_eV": 1.1, "sizes_of_the_largest_moments_within_atomic_spheres_μB": {"Fe": 3.82, "Ag": 0.29, "Cl": 0.19, "Br": 0.14}}, "ground_state": {"method": "r²SCAN+U+rVV10", "program": "dft", "energy_above_hull_meV_per_atom": 85, "band_gap_eV": 0.44, "magnetic_order": "antiferromagnetic", "kind_of_order_is_decided_in_this_method": false}, "notes_on_the_results": {"notes": ["The remaining notes are on the crystal's structure and ground state.", "The crystal's relaxation began in space group P-3 with 11 atoms in the primitive cell, and didn't keep that symmetry.", "Against the structure on which the magnetic orders were first compared, the lowest one's relaxation strains the crystal by up to 6.1% and shifts atoms by up to 0.15 Å."]}, "run_times": {"this_property": ["HSE06 single point with band energies (22 atoms, 12 k-points, bands at 5 k-points, spin-polarised): 42 s on 32 vCPUs (AMD EPYC)."]}}